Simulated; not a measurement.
{"formula": "Sc4IrAl", "space_group": "F-43m", "property": "orbital make-up of the electronic states", "method": {"name": "r²SCAN, with Löwdin's projections of the states", "program": "our DFT code", "known_error": "In our tests on 61 crystals, our DFT code and VASP agreed within 0.05 eV on a centre and 1 point on a share nine times in ten, but another choice of orbitals often changes a share by 10 to 60% of itself, and typically moves a centre by 0.1 eV, or by 0.3 for an early metal's d and 0.7 for a metal's p."}, "notes": ["Our DFT code projects the states on free atoms' orbitals, made orthogonal by Löwdin's method, and our own script averages over energy, so counts and shares are approximate.", "A shell's centre is the mean energy of the middle 80% of its filled states, over all its element's atoms, and its marks are the means around their 10% and 90% points. Its count includes its share of the bonds, so a formally empty shell has one too.", "Energies are from the Fermi level, and states are counted down to −12 eV, or −17 for Sc 3d and Al 3p. A shell may have gaps between its marks, so its centre is a mean and needn't be a level. Weight in a distant band can pull a mark far out, and the centre too.", "Densities of states are of both spins, and are converged to about 5%, except beside narrow peaks and in dips. Those at the Fermi level are averaged over about 0.1 eV, so beside a steep edge they take in its tail.", "The rest of the states lies in shells that aren't named, such as most elements' outer s, or in no orbital, as between the atoms. Most metals' empty p shells aren't projected on, so their neighbours' counts and shares take in part of that weight.", "The d shell of Sc is wide enough to take in part of the neighbours' states, so its weight in the filled states and at the Fermi level can be too high.", "These states are calculated without spin–orbit coupling, which would split Ir 5d."], "caution": "The crystal's structure or ground state is in some doubt; see the notes after the results.", "values": {"filled_shells": {"Sc 3d": {"electrons_per_atom": 1.8, "centre_eV": -1.6, "lower_mark_eV": -3.7, "upper_mark_eV": -0.2}, "Ir 5d": {"electrons_per_atom": 8.2, "centre_eV": -3.03, "lower_mark_eV": -3.7, "upper_mark_eV": -2.1}, "Al 3p": {"electrons_per_atom": 2.7, "centre_eV": -2.32, "lower_mark_eV": -5.4, "upper_mark_eV": -0.5}}, "states_at_the_fermi_level_per_eV_per_atom": 0.57, "mean_states_per_eV_per_atom_in_ranges_from_the_fermi_level": {"−1.5 to 0 eV": 0.7, "−0.3 to 0 eV": 0.86, "0 to 0.3 eV": 0.81, "0 to 1.5 eV": 1.02}, "shares_at_the_fermi_level_percent": {"Sc 3d": 74, "Al 3p": 5, "Ir 5d": 3, "the rest": 18}, "states_at_the_fermi_level_per_eV_per_atom_of_its_element": {"Sc 3d": 0.63, "Ir 5d": 0.094, "Al 3p": 0.19}}, "structure": {"cell": {"a": 12.629}, "sites": [["Sc", "16e", 0.1035, 0.1035, 0.1035], ["Sc", "24f", 0.3098, 0, 0], ["Sc", "24g", 0.5538, 0.25, 0.25], ["Ir", "16e", 0.8911, 0.8911, 0.8911], ["Al", "16e", 0.3302, 0.3302, 0.3302]], "relaxed_in": "r²SCAN", "starting_structure": "a calculated one from the Alexandria database"}, "ground_state": {"method": "r²SCAN", "program": "our DFT code", "energy_above_hull_meV_per_atom": 18, "magnetic_order": "ferromagnetic", "kind_of_order_is_decided_in_this_method": false}, "notes_on_the_results": {"notes": ["Within 1.5 eV of the Fermi level the density of states, per eV and atom and averaged over about 0.1 eV, is highest (1.97) at the upper end of that range. Within 1.5 eV of the Fermi level it is lowest (0.25) at +1.05 eV.", "The remaining notes are on the crystal's structure and ground state.", "The magnetic order is undecided, since the lowest states are too close to rank with confidence. DFT often gives a metal weak moments that the real one lacks, so this one's may not be real.", "The moments vanish in a run with spin–orbit coupling, so the magnetic order that is given may exist only without it."]}, "run_times": {"this_property": ["Our DFT code, r²SCAN single point with density of states (24 atoms, 5×5×5 k-mesh, 9×9×9 k-mesh for the density of states, spin-polarised): 81 s on 16 vCPUs (AMD EPYC)."]}}